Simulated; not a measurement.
{"formula": "Ca2Co2GaC", "space_group": "Immm", "property": "relaxed structure and formation energy", "method": {"name": "r²SCAN", "program": "dft", "known_error": "On magnetic metals in our tests, it missed measured formation enthalpies by 0.08 eV per atom and volumes by 2% on average. Its competing phases and elements may have used any of our builds. Put on one zero, their energies agreed within 0.13 meV per atom in nine of ten, but about one magnetic run in fifty ended in another state."}, "notes": ["A learned potential took the relaxation's first steps, and DFT finished it. No distortion of lower symmetry was looked for, except any that an order of spins or orbitals brings, so the crystal may be unstable against one.", "The hull is built from a list of measured and predicted phases of these elements, in the same method. Most of those were relaxed by a learned potential and then loosely by DFT, which in a few left the potential's cell as it was.", "In our tests the cohesive energies of 22 transition metals missed by 0.4 eV per atom on average, and a compound carries its elements' errors in proportion.", "The states at the Fermi level are averaged over about 0.1 eV.", "Our list of phases has no other structure of this formula, so none was compared.", "r²SCAN puts the magnetic metals Cr, Fe and Co too low in energy beside many of their compounds, so one that has been made can seem unstable, most of all where that element is among its competing phases. In our tests, the formation energies of CoSb, Co₂P, Zr₂Co, HfCo₂, FeGe, FeSi and Cr₃Si lay about 0.1 to 0.2 eV per atom above measured ones, but those of Pt's alloys with Cr or Fe (CrPt₃, FePt, FePt₃ and Fe₃Pt) lay about as far below.", "r²SCAN can give a metal moments that are too large, or that the real one lacks, and can choose the wrong order."], "values": {"formation_energy_eV_per_atom": -0.207, "energy_above_hull_meV_per_atom": 60, "cohesive_energy_eV_per_atom": 4.22, "band_gap_eV": 0.0, "states_at_fermi_level_per_eV_per_atom": 0.44, "unenhanced_sommerfeld_coefficient_mJ_per_K2_per_mol_of_atoms": 1.03, "density_g_per_cm3": 4.35, "volume_Å3_per_atom": 17.81, "magnetic_order": "antiferromagnetic", "kind_of_order_is_decided_in_this_method": true, "net_moment_μB_per_formula_unit": 0.0, "dimensions_of_bonding": 3, "is_polar": false, "nearest_neighbours_Å": {"Co–C": 1.77, "Co–Ga": 2.37, "Ca–C": 2.6}, "neighbours": {"Ca": "2 C at 2.60 Å (101° apart) and 6 Co (2 at 3.02 and 4 at 3.15 Å)", "Co": "1 C at 1.77 Å, 2 Ga at 2.37 Å, 1 Co at 2.50 Å and 6 Ca (2 at 3.02 and 4 at 3.15 Å)", "Ga": "4 Co at 2.37 Å", "C": "2 Co at 1.77 Å (180° apart) and 4 Ca at 2.60 Å [CCo₂Ca₄ octahedron, uneven bonds, angles 79 to 101°]"}, "shortest_distances_of_other_pairs_Å": {"Ca–Ca": 3.3, "Ca–Ga": 3.41}, "lowest_mixture_of_other_formulas": [{"formula": "Co", "share_of_atoms": 0.333}, {"formula": "Ca8Ga7", "space_group": "P2_13", "share_of_atoms": 0.309, "formation_energy_eV_per_atom": -0.519, "structure_is_by_analogy": true}, {"formula": "Ca2C3", "space_group": "C2/m", "share_of_atoms": 0.278, "formation_energy_eV_per_atom": -0.28, "structure_is_from": "our own calculations"}, {"formula": "Ca28Ga11", "space_group": "Imm2", "share_of_atoms": 0.08, "formation_energy_eV_per_atom": -0.362, "structure_is_from": "the Materials Project"}], "energy_above_that_mixture_meV_per_atom": 60}, "structure": {"cell": {"a": 4.027, "b": 6.035, "c": 8.794}, "sites": [["Ca", "4i", 0, 0, 0.3125], ["Co", "4g", 0, 0.2072, 0], ["Ga", "2b", 0, 0.5, 0.5], ["C", "2d", 0.5, 0, 0.5]], "relaxed_in": "r²SCAN", "before_relaxation": {"source": "a calculated one, made by putting other elements into a structure from the Materials Project or the Crystallography Open Database and relaxing it with the learned potential PET-OMat", "space_group": "Immm", "cell": {"a": 4.024, "b": 6.056, "c": 8.832}, "sites": [["Ca", "4i", 0, 0, 0.311], ["Co", "4g", 0, 0.2118, 0], ["Ga", "2b", 0, 0.5, 0.5], ["C", "2d", 0.5, 0, 0.5]]}}, "notes_on_the_results": {"notes": ["The formation energy is relative to fcc Ca, ferromagnetic fcc Co (lower in r²SCAN than its usual form), α-Ga and graphite."]}, "run_times": {"relaxation_and_ground_state": ["r²SCAN single point, 15 runs: from 8 s (6 atoms, 288 k-points, light settings) to 29 s (12 atoms, 144 k-points, spin-polarised, light settings) on 4 vCPUs (AMD EPYC), summing to 4.2 min.", "r²SCAN single point, 10 runs (12 atoms, spin-polarised): from 9 s (180 k-points, light settings) to 23 s (384 k-points) on 16 vCPUs (AMD EPYC), summing to 2.0 min.", "r²SCAN relaxation, 2 runs (6 atoms, 360 k-points, 6 steps): 15 to 16 s each on 4 vCPUs (AMD EPYC).", "r²SCAN relaxation, 2 runs (12 atoms, spin-polarised): 31 s (245 k-points, 6 steps) and 35 s (384 k-points, 4 steps) on 16 vCPUs (AMD EPYC).", "r²SCAN single point with band energies (12 atoms, 384 k-points, bands at 294 k-points, spin-polarised): 59 s on 16 vCPUs (AMD EPYC).", "Together these used 85 vCPU-minutes."]}}